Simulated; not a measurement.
{"formula": "BiMn2SnO6", "space_group": "P1", "property": "refractive index and optical absorption", "method": {"name": "r²SCAN+U by independent particles, moved to HSE06's gap, without excitons, local fields, phonons or spin–orbit coupling", "program": "dft", "known_error": "We have no test on magnets, and in our tests on 54 other crystals with direct gaps over 1.2 eV, it missed the refractive index measured below the gap by 3% on average."}, "notes": ["In a magnet one shift for all transitions is crude, and those within an ion's own shell, which colour many such crystals, are missing. If p, d or f levels of Bi form a band edge, spin–orbit coupling mixes them, which can brighten a weak or forbidden transition, though not one that parity forbids, and can shrink the spread between polarisations.", "Spin–orbit coupling, which is left out, narrows the band gap by an estimated 0.05 eV, and may move the onsets by as much.", "The onsets share the error of HSE06's gap. In our tests on 44 magnetic insulators of 3d metals, HSE06 missed the measured gap, mostly an edge of absorption, by 0.7 eV on average, and was usually too wide.", "The remaining notes are on the crystal's structure and ground state.", "In our tests on oxides, the gap in r²SCAN with a U missed measured ones by 0.5 eV on average, and was about as often too wide as too narrow.", "r²SCAN+U can choose the wrong magnetic order, or give one to a crystal that really has none."], "structure": {"cell": {"a": 5.32, "b": 5.429, "c": 5.789, "alpha": 62.41, "beta": 64.75, "gamma": 62.03}, "sites": [["Bi", "1a", 0, 0, 0], ["Mn", "1a", 0.2244, 0.1945, 0.365], ["Mn", "1a", 0.7335, 0.7233, 0.8119], ["Sn", "1a", 0.5241, 0.5103, 0.4439], ["O", "1a", 0.1409, 0.8136, 0.6074], ["O", "1a", 0.3429, 0.5351, 0.1721], ["O", "1a", 0.4327, 0.1198, 0.6206], ["O", "1a", 0.5811, 0.9032, 0.148], ["O", "1a", 0.7955, 0.4144, 0.6586], ["O", "1a", 0.9309, 0.3362, 0.1726]], "relaxed_in": "r²SCAN+U (U = 1.7 eV on Mn)", "starting_structure": "a calculated one from the Alexandria database"}, "values": {"refractive_index_at_long_wavelengths": 2.26, "electronic_permittivity": 5.09, "refractive_index_at_589_nm": 2.4, "refractive_index_at_589_nm_by_polarisation": {"at 47° from c": 2.23, "at 48° from c": 2.45, "at 32° from a": 2.51}, "birefringence_at_long_wavelengths": 0.189, "birefringence_at_589_nm": 0.281, "abbe_number": null, "onset_of_direct_absorption_at_1_per_μm_eV": 2.68, "onset_above_band_gap_eV": 0.04, "onset_of_direct_absorption_at_10_per_μm_eV": 2.92, "direct_absorption_at_589_nm_per_μm": 0, "efficiency_of_an_ideal_solar_cell_0.5_μm_thick_by_direct_absorption_percent": 8.9}, "ground_state": {"method": "r²SCAN+U", "program": "dft", "energy_above_hull_meV_per_atom": 84, "magnetic_order": "antiferromagnetic"}, "notes_on_the_results": {"notes": ["Every transition is moved up by 1.21 eV, which makes the least direct gap 2.68 eV, as in HSE06. The band gap in HSE06 is 2.64 eV, and without phonons nothing is absorbed between the two.", "The transition across r²SCAN+U's least direct gap is weak: its Kane energy 2|p|²/m is 0.04 eV, as a mean over polarisations. No transition at that point up to 3.0 eV higher has a mean Kane energy of 1 eV.", "Some polarisation reaches 1 per μm at 2.68 eV, and at 2.89 eV all of them do, a spread of 0.20 eV. The first polarisation lies at 10° from a and the last at 46° from b, 71° apart.", "Up to 10 eV, the mean ε₂, smoothed by 0.1 eV, has peaks of 2.8 at 3.2 eV, 4.3 at 5.2 eV and 6.1 at 7.4 eV.", "The mean index rises by 0.1912 from 656 to 486 nm, for an Abbe number of 7.3, which doesn't count, since the crystal absorbs at or near those wavelengths.", "Sunlight (AM1.5G) offers 4.6 mA/cm² above the band gap of 2.64 eV, of which a film 500 nm thick on a mirror, with no reflection at its front, absorbs 4.1. With only the radiative loss of a perfect absorber with that gap, a film's efficiency would be 8.9%."]}, "run_times": {"this_property": ["HSE06 single point with band energies (20 atoms, 36 k-points, bands at 10 k-points, spin-polarised): 1.9 min on 16 vCPUs (AMD EPYC).", "r²SCAN+U single point with independent-particle optics, 2 runs (20 atoms, 196 k-points, spin-polarised): 1.9 min (1 k-point for the optics, 46 empty bands) and 14 min (77 empty bands, k·p interpolation between the k-points) on 16 vCPUs (AMD EPYC).", "Together these used 4.6 vCPU-hours."]}}